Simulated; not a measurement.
{"title": "H₂O replacing SH on (*Ge)₂(*GeH)Ge(SH), with a second H₂O as the proton's relay, on Ge(100)-(2×1), with one SH and one H on each dimer, and every SH on the same side of the row, at site 2", "sort": "exchange of an end group", "process": "chemical etching, by neutral molecules or atoms in a vacuum, with no ions, light or solvent", "equation": "(*Ge)₂(*GeH)Ge(SH) + H₂O(g) + H₂O(g) → (*Ge)₂(*GeH)Ge(OH) + H₂O(g) + H₂S(g)", "notation": "A star marks an atom that is bound to the rest of the solid, a dot a dangling bond, and (g) one molecule or atom in the gas.", "surface": "Ge(100)-(2×1), with one SH and one H on each dimer, and every SH on the same side of the row.", "molecules": ["H₂O, water"], "series": [{"series": "A molecule breaks one of a surface atom's bonds (the proton's relay: H₂O; the surface: Ge(100)-(2×1), with one SH and one H on each dimer, and every SH on the same side of the row; the site: 2; the bond: to SH; the atom's end groups: (SH); the atom's bonds to the solid: 3)", "what_changes": "the etchant", "here": "H₂O"}, {"series": "A molecule breaks one of a surface atom's bonds (the etchant: H₂O; the surface: Ge(100)-(2×1), with one SH and one H on each dimer, and every SH on the same side of the row; the site: 2; the bond: to SH; the atom's end groups: (SH); the atom's bonds to the solid: 3)", "what_changes": "the proton's relay", "here": "H₂O"}], "method": {"slab": "The slab was cut from the bulk crystal, with 7 atomic layers and an H-capped back. The lowest 2 layers and their H are held. The best arrangements from annealing with the learned potential PET-MAD-S were at most 0.01 eV lower in DFT. For this record DFT relaxed all but the 32 held atoms of the slab's 84 (Ge₅₆H₂₄S₄), in a periodic cell of 11.31 by 11.31 Å at 90° (1.28 nm²) that is 27.5 Å high.", "dft": "Plane-wave PAW DFT, with a cutoff of 540 eV (around which the plane waves fade out), a 2×2 mesh of k-points shifted from Γ by 0.5 and 0.5 of a step, Gaussian smearing of 0.01 eV and a dipole correction. Each gas is one molecule in a box, at the same cutoff. Structures were converged on r²SCAN+rVV10's own forces, to 0.03 eV/Å unless a doubt says otherwise, by our optimiser, in which a learned potential only chooses the next point. Each energy is then a single point with a search for lower electronic states, magnetic ones included. The values in HSE06-D3(BJ), rev-vdW-DF2, RPBE and ωB97M-V are such single points on r²SCAN+rVV10's structures, and not those methods' own minima or saddles. RPBE has no dispersion term, so can put a state that dispersion binds, as it does a large adsorbed molecule, far too high.", "search": "Paths were searched with the potential PET-MAD (PET-MAD-S 1.6, learned from r²SCAN without spin), with D3(BJ) added. From 1 choice of reacting atoms it relaxed 179 poses with the bonds half made, tried to climb from 26 of them to saddles, and drove the bonds from 16 other starts, and found 41 paths, repeats included. 9 of the lowest paths were then tried in DFT. The record gives one that runs downhill from the gas if there is one, and otherwise the lowest, preferring those without side reactions. Each saddle has a negative curvature in DFT, and was followed down on both sides. A lower path, or another reaction altogether, may exist. Any barrier between the gas and the path's start wasn't searched for in DFT. Beside those counts, a second search from 40 new starts, with another learned potential, offered DFT two further paths. The path that is given came from it. The lowest product was also sought by a second search, from new starts. DFT also relaxed an adsorbed form that an earlier search had met on this surface, for this step or another. That gave the adsorbed complex, in which one gas lies 5.4 Å from the nearest of the surface's reacting atoms.", "clusters": "A value “on a cluster” is the slab's in ωB97M-V, plus the named method's less ωB97M-V's on H14Ge4O2S, which is cut from each structure around the reacting atoms, with H on its 8 cut bonds. A gas is its own cluster. Those runs are the DFT code's, all-electron and scalar-relativistic, with the functionals in x2c-TZVPPall with added diffuse functions, and with no counterpoise correction. CCSD(T) is on restricted Hartree–Fock orbitals, with a frozen core and frozen natural orbitals, in x2c-TZVPPall, and MP2 adds the step to x2c-QZVPPall with diffuse functions, without extrapolating. Whatever the cluster leaves out, such as most of a molecule's binding by dispersion, stays the hybrid's. As a test of the cut, the change from r²SCAN+rVV10 to ωB97M-V in the barrier differs by 0.03 eV between cluster and slab, or 2% of that value. The lowest product has a cluster of its own, around its reacting atoms and any other changed bonds, which is cut from the surface before the step too. No test of that cut is given.", "zero_point_terms": "They are harmonic, from the vibrations of 13 atoms at and around the reacting bonds, with all the others held.", "warnings": "The optimiser's points go through the program's interface for dynamics, which can warn of a trajectory's energy whenever the search jumps to an unrelated structure. A real change of electronic state at a given structure shows against its single point, and is then listed as a doubt."}, "known_errors": ["Where 17 saddles from the same search were set against experiments, mostly for small molecules on silicon and metals, r²SCAN+rVV10's energy from the gas was off by 0.38 eV on average (70% of their mean size), and too low in 16. Against seven measured activation energies of eliminations from silanes, halodisilanes and germanes in the gas, r²SCAN+rVV10 with zero-point terms was off by 0.18 eV on average (8%), and missed our mark on the changes between like reactions (0.28 eV off, or about 100% of their mean size). On those molecules ωB97M-V (7%) and CCSD(T) (5%) met our marks. The highest step of one atom's removal didn't predict the measured activation energies of eight whole etches of Si and SiO₂, and missed our mark. Three of those, all by halogens or their atoms, had a stage for which no path to a stable product was found, and the other five were off by 0.8 eV on average (about 80%).", "In a random 44 steps with a whole barrier, a harder search from another seed moved that by a mean 0.04 eV (3%), and lowered no highest saddle by over 0.05 eV, but in two it found only a barrier 0.3 or 0.5 eV (5 or 48%) higher. Of eight with a partial or stray path, it lowered one by 1.05 eV (75% of those barriers' mean). Of 11 with no barrier, it gave a saddle in one. ", "Energies are electronic ones, extrapolated to no smearing, with no zero-point, thermal or entropy terms and no spin–orbit coupling. They hold for this slab and coverage, and the slab's size wasn't varied for this case."], "reacting_bonds": {"mechanism_searched": "The reacting Ge atom gains OH, and the S atom from which it parts gains H. The proton goes by way of a second H₂O, which takes it and gives up one of its own.", "site_and_mechanism": "by a relay", "bonds_to_form": ["Ge49–O85", "O88–H86", "S73–H89"], "bonds_to_break": ["O85–H86", "O88–H89", "Ge49–S73"]}, "outcome": "One saddle was found on the path. The step's largest rise is from the adsorbed complex to the products apart.", "values": [{"quantity": "barrier", "definition": "The energy of the saddle less that of the adsorbed complex. The path itself starts 0.26 eV above the latter, and no barrier between those two was calculated.", "eV": {"r²SCAN+rVV10": 1.32, "CCSD(T) on a cluster": 1.63, "HSE06-D3(BJ)": 1.36, "rev-vdW-DF2": 1.23, "RPBE": 1.44, "ωB97M-V": 1.57}, "agreement": "The slab's 4 methods with dispersion span 0.34 eV, or 26% of r²SCAN+rVV10's value.", "zero_point_term_to_add_eV": {"r²SCAN+rVV10": -0.13}}, {"quantity": "saddle's energy from the gas", "definition": "The energy of the saddle less that of the reactants apart. It's negative where the saddle lies below the gas's level.", "eV": {"r²SCAN+rVV10": 0.25, "CCSD(T) on a cluster": 0.65, "HSE06-D3(BJ)": 0.39, "rev-vdW-DF2": 0.31, "RPBE": 1.27, "ωB97M-V": 0.55}, "agreement": "The slab's 4 methods with dispersion agree on the sign, and span 0.30 eV, or 120% of r²SCAN+rVV10's value. RPBE, without dispersion, has the same sign as r²SCAN+rVV10.", "zero_point_term_to_add_eV": {"r²SCAN+rVV10": 0.06}}, {"quantity": "reverse barrier", "definition": "The energy of the saddle less that of the path's end.", "eV": {"r²SCAN+rVV10": 0.07, "CCSD(T) on a cluster": 0.3, "HSE06-D3(BJ)": 0.11, "rev-vdW-DF2": 0.06, "RPBE": 0.16, "ωB97M-V": 0.26}, "agreement": "The slab's 4 methods with dispersion span 0.20 eV.", "zero_point_term_to_add_eV": {"r²SCAN+rVV10": -0.04}}, {"quantity": "largest rise", "definition": "Each method's own largest rise from one state to a later one, between the reactants and the products, among the states that it calculated. In r²SCAN+rVV10 it's from the adsorbed complex to the products apart.", "eV": {"r²SCAN+rVV10": 1.53, "CCSD(T) on a cluster": 1.63, "HSE06-D3(BJ)": 1.59, "rev-vdW-DF2": 1.41, "RPBE": 1.44, "ωB97M-V": 1.57}, "agreement": "The slab's 4 methods with dispersion span 0.18 eV, or 12% of r²SCAN+rVV10's value.", "zero_point_term_to_add_eV": {"r²SCAN+rVV10": -0.25}}, {"quantity": "adsorption energy", "definition": "The energy of the adsorbed complex less that of the reactants apart. It's negative where the gas binds, before it reacts. Only places near the reacting sites were searched.", "eV": {"r²SCAN+rVV10": -1.07, "CCSD(T) on a cluster": -0.98, "HSE06-D3(BJ)": -0.96, "rev-vdW-DF2": -0.93, "RPBE": -0.17, "ωB97M-V": -1.01}, "agreement": "The slab's 4 methods with dispersion agree on the sign, and span 0.14 eV, or 13% of r²SCAN+rVV10's value. RPBE, without dispersion, has the same sign as r²SCAN+rVV10.", "zero_point_term_to_add_eV": {"r²SCAN+rVV10": 0.19}}, {"quantity": "reaction energy", "definition": "The energy of the products apart less that of the reactants apart. It's negative where the step releases energy. The surface after was relaxed from this path's end, and may not be in its lowest form.", "eV": {"r²SCAN+rVV10": 0.46, "CCSD(T) on a cluster": 0.49, "HSE06-D3(BJ)": 0.63, "rev-vdW-DF2": 0.48, "RPBE": 0.36, "ωB97M-V": 0.48}, "agreement": "The slab's 4 methods with dispersion agree on the sign, and span 0.17 eV, or 37% of r²SCAN+rVV10's value. RPBE, without dispersion, has the same sign as r²SCAN+rVV10.", "zero_point_term_to_add_eV": {"r²SCAN+rVV10": -0.06}}, {"quantity": "reaction energy to the lowest product found", "definition": "The same equation's energy, to the lowest product of a separate search over sites and conformers, which a learned potential proposed and DFT relaxed. No path to that product was calculated. This case's series take this value. Its route or site: by a relay. In it Ge49 is bonded to O85, Ge42, Ge41 and Ge52; O85 is bonded to H87 and Ge49.", "eV": {"r²SCAN+rVV10": 0.4, "CCSD(T) on a cluster": 0.41, "HSE06-D3(BJ)": 0.57, "rev-vdW-DF2": 0.42, "RPBE": 0.31, "ωB97M-V": 0.4}, "agreement": "The slab's 4 methods with dispersion agree on the sign, and span 0.17 eV, or 42% of r²SCAN+rVV10's value. RPBE, without dispersion, has the same sign as r²SCAN+rVV10."}, {"quantity": "reaction energy before anything leaves", "definition": "The energy of the path's end less that of the reactants apart.", "eV": {"r²SCAN+rVV10": 0.18, "CCSD(T) on a cluster": 0.35, "HSE06-D3(BJ)": 0.28, "rev-vdW-DF2": 0.24, "RPBE": 1.11, "ωB97M-V": 0.29}, "agreement": "The slab's 4 methods with dispersion agree on the sign, and span 0.11 eV, or 61% of r²SCAN+rVV10's value. RPBE, without dispersion, has the same sign as r²SCAN+rVV10.", "zero_point_term_to_add_eV": {"r²SCAN+rVV10": 0.1}}, {"quantity": "desorption energy of what leaves", "definition": "The energy of the products apart less that of the path's end. It includes the surface's relaxation afterwards, and no barrier to it was searched for.", "eV": {"r²SCAN+rVV10": 0.28, "CCSD(T) on a cluster": 0.14, "HSE06-D3(BJ)": 0.35, "rev-vdW-DF2": 0.24, "RPBE": -0.76, "ωB97M-V": 0.19}, "agreement": "The slab's 4 methods with dispersion agree on the sign, and span 0.16 eV, or 57% of r²SCAN+rVV10's value. RPBE, without dispersion, has the opposite sign to r²SCAN+rVV10.", "zero_point_term_to_add_eV": {"r²SCAN+rVV10": -0.16}}], "rate_constants": {"about": "log₁₀ of rates in s⁻¹ over one saddle at one site, by harmonic transition-state theory. Each takes its method's energies, and r²SCAN+rVV10's quantum vibrations of the atoms that the zero-point terms cover, with those under 50 cm⁻¹ raised to that. The spread is that of the methods with dispersion. It isn't the whole error, since tunnelling, other paths, anharmonic motion and the other atoms' entropy are left out. None is given where a barrier is too low for the theory, or from a molecule that the method binds by under 3kT. They haven't been checked against measurements, and aren't rates of growth or etching.", "tables": [{"of": "From the adsorbed complex over the saddle. The molecule can desorb instead, so this doesn't rank gases by how readily they react. The products lie above this saddle, so the whole step can be far slower.", "rates": [{"celsius": 25, "log10_per_second": {"r²SCAN+rVV10": -8.3, "CCSD(T) on a cluster": -13.5, "HSE06-D3(BJ)": -9.0, "rev-vdW-DF2": -6.9, "RPBE": null, "ωB97M-V": -12.5}, "spread_in_decades": 6.6}, {"celsius": 250, "log10_per_second": {"r²SCAN+rVV10": 0.1, "CCSD(T) on a cluster": -2.8, "HSE06-D3(BJ)": -0.2, "rev-vdW-DF2": 1.0, "RPBE": null, "ωB97M-V": -2.3}, "spread_in_decades": 3.8}, {"celsius": 600, "log10_per_second": {"r²SCAN+rVV10": 4.6, "CCSD(T) on a cluster": 2.8, "HSE06-D3(BJ)": 4.4, "rev-vdW-DF2": 5.1, "RPBE": null, "ωB97M-V": 3.2}, "spread_in_decades": 2.3}]}, {"of": "Backwards from the path's end over the saddle. The molecule can desorb instead, so this doesn't rank gases by how readily they react.", "rates": [{"celsius": 25, "log10_per_second": {"r²SCAN+rVV10": null, "CCSD(T) on a cluster": null, "HSE06-D3(BJ)": 10.7, "rev-vdW-DF2": null, "RPBE": null, "ωB97M-V": null}}, {"celsius": 250, "log10_per_second": {"r²SCAN+rVV10": null, "CCSD(T) on a cluster": null, "HSE06-D3(BJ)": 11.0, "rev-vdW-DF2": null, "RPBE": null, "ωB97M-V": null}}]}]}, "states": {"about": "All of these are r²SCAN+rVV10's, unless a key names another method. An atom's number is its place in the cell, and a bonded neighbour is any atom within about 1.3 times the sum of the covalent radii, which at a saddle can be a mere contact. Energies count from the surface before the step, with any arriving gas far away. An imaginary wavenumber is from DFT's curvature along a direction that the optimiser's model gave, so its size is a lower limit. Stiff vibrations are the harmonic ones above 1300 cm⁻¹, of the atoms around the reacting bonds alone. Bader's charges are left out where their basins were doubtful, and on a slab with covalent bonds between like atoms, where their signs can mislead. Löwdin's are on another scale, and are too positive by the electrons that their orbitals miss, as their mean shows. A slab's gap and edges are those of the whole thin slab at its k-points, surface states and underside included, so they aren't the material's own. Those points omit Γ, so they can overstate even the slab's gap, and serve only to compare states. Where a molecule has no bound empty level, its LUMO is a state of its box. The dipole is the whole cell's, and is positive where its positive end is on top.", "in_order": [{"state": "the surface before the step", "is": "a minimum", "lengths_Å": {"Ge49–S73": 2.26}, "stiff_vibrations_per_cm": [2068, 2658], "bonded_neighbours_Å": {"Ge49": "S73 2.26, Ge42 2.45, Ge41 2.46, Ge52 2.50", "S73": "H74 1.35, Ge49 2.26"}, "loewdin_charges_e": {"Ge49": 0.19, "S73": -0.21, "mean of all atoms": 0.03}, "gap_eV": {"r²SCAN+rVV10": 1.38, "HSE06-D3(BJ)": 1.78}, "band_edges_from_the_vacuum_eV": {"r²SCAN+rVV10": {"highest_filled": -5.39, "lowest_empty": -4.02}, "HSE06-D3(BJ)": {"highest_filled": -5.61, "lowest_empty": -3.83}}, "dipole_e_Å": -0.36}, {"state": "the first arriving gas", "is": "a molecule of H₂O", "lengths_Å": {"O85–H86": 0.96}, "stiff_vibrations_per_cm": [1642, 3811, 3913], "bonded_neighbours_Å": {"O85": "H86 0.96, H87 0.96", "H86": "O85 0.96"}, "loewdin_charges_e": {"O85": -0.73, "H86": 0.43, "mean of all atoms": 0.04}, "homo_lumo_gap_eV": {"r²SCAN+rVV10": 7.22, "HSE06-D3(BJ)": 7.97}}, {"state": "the second arriving gas", "is": "a molecule of H₂O", "lengths_Å": {"O88–H89": 0.96}, "stiff_vibrations_per_cm": [1642, 3811, 3913], "bonded_neighbours_Å": {"O88": "H89 0.96, H90 0.96", "H89": "O88 0.96"}, "loewdin_charges_e": {"O88": -0.73, "H89": 0.43, "mean of all atoms": 0.04}, "homo_lumo_gap_eV": {"r²SCAN+rVV10": 7.22, "HSE06-D3(BJ)": 7.97}}, {"state": "the adsorbed complex", "is": "a minimum off the path, the lowest that was found with the gas whole, which may lie at another site", "energy_eV": -1.07, "lengths_Å": {"O88–H86": 1.88, "O85–H86": 0.98, "O88–H89": 0.97, "H89–S81": 2.41, "O85–H76": 2.03}, "stiff_vibrations_per_cm": [1632, 1655, 2075, 2601, 3541, 3625, 3685, 3781], "bonded_neighbours_Å": {"H76": "S75 1.36", "S81": "H82 1.35, Ge55 2.26", "O85": "H87 0.96, H86 0.98", "H86": "O85 0.98", "O88": "H89 0.97, H90 0.97", "H89": "O88 0.97"}, "loewdin_charges_e": {"H76": 0.18, "S81": -0.24, "O85": -0.72, "H86": 0.41, "O88": -0.71, "H89": 0.39, "mean of all atoms": 0.03}, "gap_eV": {"r²SCAN+rVV10": 1.4, "HSE06-D3(BJ)": 1.8}, "dipole_e_Å": -0.27}, {"state": "the path's start", "is": "a minimum", "energy_eV": -0.81, "lengths_Å": {"Ge49–O85": 3.41, "O88–H86": 1.84, "S73–H89": 2.41, "O85–H86": 0.98, "O88–H89": 0.97, "Ge49–S73": 2.26}}, {"state": "the saddle", "is": "a saddle", "energy_eV": 0.25, "lengths_Å": {"Ge49–O85": 1.87, "O88–H86": 1.01, "S73–H89": 1.6, "O85–H86": 1.61, "O88–H89": 1.26, "Ge49–S73": 2.76}, "angles_deg": {"H86–O85–Ge49": 122, "S73–Ge49–O85": 76, "O85–H86–O88": 155, "H89–O88–H86": 91, "O88–H89–S73": 163, "Ge49–S73–H89": 90}, "imaginary_wavenumber_per_cm": 441, "stiff_vibrations_per_cm": [1481, 1653, 2003, 2650, 3025, 3367, 3756], "bonded_neighbours_Å": {"Ge49": "O85 1.87, Ge41 2.47, Ge42 2.49, Ge52 2.55, S73 2.76", "S73": "H74 1.35, H89 1.60, Ge49 2.76", "O85": "H87 0.97, Ge49 1.87", "H86": "O88 1.01", "O88": "H90 0.98, H86 1.01", "H89": "S73 1.60"}, "loewdin_charges_e": {"Ge49": 0.48, "S73": -0.26, "O85": -0.71, "H86": 0.41, "O88": -0.59, "H89": 0.25, "mean of all atoms": 0.03}, "gap_eV": {"r²SCAN+rVV10": 1.38, "HSE06-D3(BJ)": 1.78}, "dipole_e_Å": -0.13}, {"state": "the path's end", "is": "a minimum", "energy_eV": 0.18, "lengths_Å": {"Ge49–O85": 1.84, "O88–H86": 0.98, "S73–H89": 1.39, "O85–H86": 1.84, "O88–H89": 1.75, "Ge49–S73": 3.0}, "stiff_vibrations_per_cm": [1664, 2029, 2145, 2652, 3550, 3686, 3765], "bonded_neighbours_Å": {"Ge49": "O85 1.84, Ge41 2.47, Ge42 2.48, Ge52 2.50", "S73": "H74 1.35, H89 1.39", "O85": "H87 0.97, Ge49 1.84", "H86": "O88 0.98", "O88": "H90 0.97, H86 0.98", "H89": "S73 1.39"}, "loewdin_charges_e": {"Ge49": 0.49, "S73": -0.13, "O85": -0.71, "H86": 0.4, "O88": -0.7, "H89": 0.19, "mean of all atoms": 0.03}, "gap_eV": {"r²SCAN+rVV10": 1.37, "HSE06-D3(BJ)": 1.77}, "dipole_e_Å": -0.35}, {"state": "the surface after the step", "is": "a minimum", "lengths_Å": {"Ge49–O85": 1.79}, "stiff_vibrations_per_cm": [2069, 3752], "bonded_neighbours_Å": {"Ge49": "O85 1.79, Ge42 2.45, Ge41 2.45, Ge52 2.52", "O85": "H87 0.97, Ge49 1.79"}, "loewdin_charges_e": {"Ge49": 0.53, "O85": -0.71, "mean of all atoms": 0.03}, "gap_eV": {"r²SCAN+rVV10": 1.38, "HSE06-D3(BJ)": 1.78}, "band_edges_from_the_vacuum_eV": {"r²SCAN+rVV10": {"highest_filled": -5.3, "lowest_empty": -3.92}, "HSE06-D3(BJ)": {"highest_filled": -5.52, "lowest_empty": -3.74}}, "dipole_e_Å": -0.3}, {"state": "the first leaving gas", "is": "a molecule of H₂O", "lengths_Å": {"O88–H86": 0.96}, "stiff_vibrations_per_cm": [1641, 3811, 3913], "bonded_neighbours_Å": {"H86": "O88 0.96", "O88": "H86 0.96, H90 0.96"}, "loewdin_charges_e": {"H86": 0.43, "O88": -0.73, "mean of all atoms": 0.04}, "homo_lumo_gap_eV": {"r²SCAN+rVV10": 7.22, "HSE06-D3(BJ)": 7.97}}, {"state": "the second leaving gas", "is": "a molecule of H₂S", "lengths_Å": {"S73–H89": 1.34}, "stiff_vibrations_per_cm": [2702, 2717], "bonded_neighbours_Å": {"S73": "H89 1.34, H74 1.34", "H89": "S73 1.34"}, "loewdin_charges_e": {"S73": -0.18, "H89": 0.17, "mean of all atoms": 0.05}, "homo_lumo_gap_eV": {"r²SCAN+rVV10": 6.18, "HSE06-D3(BJ)": 6.45}}]}, "structures": {"about": "Positions in Å of the reacting groups and the atoms that hold them, with the vacuum along +z. The minima and saddles are r²SCAN+rVV10's. The slab is periodic in its plane, so two bonded atoms may be printed a cell apart.", "the path's start": "Ge41 4.32 4.16 14.00; Ge42 7.14 7.00 13.98; Ge49 6.18 5.15 15.26; Ge52 7.97 3.37 15.33; S73 5.47 6.11 17.18; H74 4.71 5.06 17.55; O85 5.95 2.62 17.54; H86 6.49 3.13 18.17; H87 5.05 2.63 17.89; O88 7.43 4.38 19.14; H89 7.13 5.17 18.65; H90 8.39 4.43 19.14", "the saddle": "Ge41 4.35 4.14 14.01; Ge42 7.14 6.96 14.07; Ge49 6.20 5.06 15.36; Ge52 8.02 3.29 15.21; S73 4.34 6.94 16.15; H74 3.52 6.14 16.86; O85 6.21 4.93 17.22; H86 6.25 6.25 18.16; H87 6.78 4.19 17.47; O88 6.04 7.20 18.40; H89 5.23 7.28 17.43; H90 6.84 7.71 18.15", "the path's end": "Ge41 4.36 4.14 14.02; Ge42 7.13 6.96 14.10; Ge49 6.28 4.98 15.33; Ge52 8.07 3.24 15.19; S73 4.09 6.81 16.26; H74 3.43 5.86 16.96; O85 6.19 4.97 17.17; H86 6.15 6.37 18.36; H87 6.75 4.25 17.48; O88 5.94 7.26 18.70; H89 4.80 7.25 17.37; H90 6.72 7.78 18.45"}, "run_times": ["search for the step's paths with the learned potential PET-MAD and D3(BJ) (90 atoms): 2,297 s on 16 vCPUs (AMD EPYC).", "starts for a second search with the learned potential PET-MAD and D3(BJ) (90 atoms): 181 s on 8 vCPUs (Intel Xeon).", "searches for saddles and their ends with a learned potential, and not DFT (90 atoms): 134 s on one shared H100.", "single points on a second search's paths with the learned potential PET-MAD and D3(BJ) (90 atoms): 145 s on 4 vCPUs (AMD EPYC).", "r²SCAN+rVV10 relaxation, with the learned potential PET-MAD choosing the steps, 14 runs (84 to 90 atoms): 59 to 252 s each on 16 vCPUs (AMD EPYC, Intel Xeon).", "r²SCAN+rVV10 single point, with a search for lower electronic states, 17 runs (84 to 90 atoms): 112 to 444 s each on 16 vCPUs (AMD EPYC, Intel Xeon).", "r²SCAN+rVV10 relaxation of a molecule in the DFT code, with the learned potential PET-MAD choosing the steps, 3 runs (3 atoms): 9 to 46 s each on 8 vCPUs (AMD EPYC, Intel Xeon).", "r²SCAN+rVV10 single point of a molecule in the DFT code, with a search for lower electronic states, 3 runs (3 atoms): 13 to 21 s each on 8 vCPUs (AMD EPYC).", "r²SCAN+rVV10 search for saddles and their ends in the DFT code, with the learned potential PET-MAD choosing the steps (90 atoms): 6,366 s on 16 vCPUs (Intel Xeon).", "search for the lowest product with the learned potential PET-MAD and D3(BJ), 2 runs (87 to 90 atoms): 253 to 305 s each on 16 vCPUs (AMD EPYC).", "first guesses at the step's saddles with the learned potential PET-MAD and D3(BJ) (87 atoms): 208 s on 16 vCPUs (Intel Xeon).", "relaxations with a learned potential, and not DFT (84 atoms): 33 s on one shared H100.", "checks of the proposed structures with the learned potential PET-MAD and D3(BJ) (87 atoms): 31 s on 8 vCPUs (Intel Xeon).", "rev-vdW-DF2 single point, with a search for lower electronic states, 2 runs (84 atoms): 112 to 140 s each on 16 vCPUs (AMD EPYC, Intel Xeon).", "RPBE single point, with a search for lower electronic states, 2 runs (84 atoms): 70 to 169 s each on 16 vCPUs (AMD EPYC, Intel Xeon).", "HSE06-D3(BJ) single point, with a search for lower electronic states, 2 runs (84 atoms): 24 to 28 s each on one H100.", "ωB97M-V single point, with a search for lower electronic states, 2 runs (84 atoms): 60 to 62 s each on one H100.", "rev-vdW-DF2 single point of a molecule in the DFT code, with a search for lower electronic states, 3 runs (3 atoms): 9 to 41 s each on 8 vCPUs (AMD EPYC, Intel Xeon).", "RPBE single point of a molecule in the DFT code, with a search for lower electronic states, 3 runs (3 atoms): 6 to 14 s each on 8 vCPUs (AMD EPYC, Intel Xeon).", "HSE06-D3(BJ) single point of a molecule in the DFT code, with a search for lower electronic states, 3 runs (3 atoms): 11 to 32 s each on 8 vCPUs (AMD EPYC, Intel Xeon).", "ωB97M-V single point of a molecule in the DFT code, with a search for lower electronic states, 3 runs (3 atoms): 30 to 105 s each on 8 vCPUs (AMD EPYC, Intel Xeon).", "rev-vdW-DF2 single points on 4 structures in the DFT code, with a search for lower electronic states (90 atoms): 326 s on 16 vCPUs (AMD EPYC).", "RPBE single points on 4 structures in the DFT code, with a search for lower electronic states (90 atoms): 431 s on 16 vCPUs (Intel Xeon).", "HSE06-D3(BJ) single points on 4 structures in the DFT code, with a search for lower electronic states (90 atoms): 110 s on one H100.", "ωB97M-V single points on 4 structures in the DFT code, with a search for lower electronic states (90 atoms): 233 s on one H100.", "r²SCAN+rVV10 force constants by finite differences in the DFT code, 5 runs (84 to 90 atoms): 630 to 1,361 s each on 16 vCPUs (AMD EPYC, Intel Xeon).", "r²SCAN+rVV10 force constants by finite differences in the DFT code, 3 runs (3 atoms): 32 to 110 s each on 8 vCPUs (AMD EPYC, Intel Xeon).", "single points of a molecule or a capped cluster in HSE06-D3(BJ), ωB97M-V, r²SCAN+rVV10, in a triple-zeta basis, in the DFT code, 9 runs (3 to 21 atoms): 2 to 56 s each on 8 vCPUs (AMD EPYC, Intel Xeon).", "CCSD(T) of a molecule or a capped cluster in a triple-zeta basis, with MP2 in a quadruple-zeta one, in the DFT code, 3 runs (15 atoms): 51 to 144 s each on 16 vCPUs (AMD EPYC, Intel Xeon).", "CCSD(T) of a molecule or a capped cluster in a triple-zeta basis, with MP2 in a quadruple-zeta one, in the DFT code, 3 runs (3 atoms): 3 to 8 s each on 8 vCPUs (AMD EPYC, Intel Xeon).", "CCSD(T) of a molecule or a capped cluster in a triple-zeta basis, with MP2 in a quadruple-zeta one, in the DFT code, 3 runs (21 atoms): 61 to 94 s each on 32 vCPUs (AMD EPYC)."]}